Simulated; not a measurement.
{"material": "amorphous Al₀.₈Si₀.₂O₁.₆ on GaN", "family": "amorphous insulators on GaN and silicon carbide", "design": {"channel": "GaN", "host": "Al", "guest": "Si", "share": 0.2, "nitrogen": 0}, "what": "one periodic stack of amorphous Al₀.₈Si₀.₂O₁.₆ and GaN(0001), with two interfaces", "formula": "Al40Ga120H18N120O89Si10", "method": "Quenched from the melt with the learned potential PET-MAD, and partly relaxed in r²SCAN with the channel's inner planes held. The barriers use this stack's line-up, HSE06 edges for the channel, and dielectric-dependent PBE0 edges for the vibrating glass. The channel is two mirrored halves, whose backs are capped with hydrogen and face each other across a gap.", "check_against_measurements": {"summary": "Barriers for holes were compared with 18 photoemission values from three groups, mostly of simple oxides on GaN. A change of insulator within one group's values was 0.63 eV off, against 1.03 eV for predicting no change, but among the metal oxides alone it was hardly better than predicting no change. Barriers for electrons failed the same check (1.6 eV off, no better than no change), and oxynitrides, the interface's own dipole and the other properties are unchecked.", "properties": {"barrier for holes": {"bar": "missed, with an error in a change of 0.63 eV, where 0.5 was allowed and predicting no change gives 1.03", "least_change_taken_as_resolved": "0.65 eV"}}, "failed": {"barrier for electrons": "an error in a change of 1.63 eV, against a bar of 0.50 and 1.60 for predicting no change"}}, "caveats": ["The hybrid's gaps of these glasses can miss those of real films by about 2 eV either way. Silica's is 9.9 eV against a measured 8.9 (Afanas'ev and Stesmans, 2000), and MgO's barriers on GaN are 2.3 eV for holes and 0.1 for electrons, against a measured 1.2 and 2.8 (Supardan and colleagues, 2019)."], "caution": "Some of these results are doubtful; see the notes after them.", "against_photoemission": "This very pair wasn't compared. In the check's Al₂O₃ on GaN, the insulator's conduction edge over the channel's valence edge is 0.13 eV above the median of 3 series of measurements (whose values span 0.8 eV), and the barrier for holes is within 0.1 eV of the median of 2 series of measurements (whose values span 0.8 eV). This design may miss by another amount.", "quench_ps": 13.8, "barriers_ev": {"electrons": 3.22, "holes": 1.157}, "r2scan_gap_at_one_k_point_ev": 1.693, "largest_force_left_ev_angstrom": 0.096, "structure_from_learned_potential": {"lattice_angstrom": [[9.567, 5.524, 0.0], [-9.567, 5.524, 0.0], [0.0, 0.0, 47.502]], "sites_fractional": [["Ga", 0.9964, 0.4967, 0.592], ["Ga", 0.1673, 0.8284, 0.5936], ["Ga", 0.9961, 0.9987, 0.5876], ["Ga", 0.1665, 0.3312, 0.5881], ["Ga", 0.3237, 0.6595, 0.5925], ["Ga", 0.3274, 0.1584, 0.5902], ["Ga", 0.4993, 0.4996, 0.5891], ["Ga", 0.6664, 0.8287, 0.5879], ["Ga", 0.4946, 0.9936, 0.5899], ["Ga", 0.6687, 0.3307, 0.592], ["Ga", 0.8296, 0.6554, 0.5901], ["Ga", 0.8238, 0.1599, 0.5898], ["N", 0.1625, 0.6626, 0.5773], ["N", 0.328, 0.9938, 0.5769], ["N", 0.1648, 0.1642, 0.5755], ["N", 0.3316, 0.4987, 0.5765], ["N", 0.4946, 0.8246, 0.5783], ["N", 0.4978, 0.3289, 0.5792], ["N", 0.6668, 0.6618, 0.5756], ["N", 0.8302, 0.998, 0.5753], ["N", 0.6601, 0.1624, 0.5764], ["N", 0.8313, 0.4928, 0.5761], ["N", 0.9984, 0.8288, 0.5794], ["N", 0.9959, 0.328, 0.5785], ["Ga", 0.1662, 0.6663, 0.5366], ["Ga", 0.3321, 0.9986, 0.5362], ["Ga", 0.1671, 0.1667, 0.535], ["Ga", 0.3335, 0.5009, 0.5357], ["Ga", 0.4985, 0.8318, 0.5364], ["Ga", 0.5003, 0.3325, 0.5367], ["Ga", 0.6671, 0.666, 0.5352], ["Ga", 0.833, 0.0003, 0.5349], ["Ga", 0.6657, 0.1665, 0.5359], ["Ga", 0.8331, 0.4986, 0.5358], ["Ga", 0.0005, 0.832, 0.5367], ["Ga", 0.9991, 0.3332, 0.5364], ["N", 0.0, 0.5, 0.5225], ["N", 0.1667, 0.8333, 0.5225], ["N", 0.0, 0.0, 0.5225], ["N", 0.1667, 0.3333, 0.5225], ["N", 0.3333, 0.6667, 0.5225], ["N", 0.3333, 0.1667, 0.5225], ["N", 0.5, 0.5, 0.5225], ["N", 0.6667, 0.8333, 0.5225], ["N", 0.5, 0.0, 0.5225], ["N", 0.6667, 0.3333, 0.5225], ["N", 0.8333, 0.6667, 0.5225], ["N", 0.8333, 0.1667, 0.5225], ["Ga", 0.0, 0.5, 0.4813], ["Ga", 0.1667, 0.8333, 0.4813], ["Ga", 0.0, 0.0, 0.4813], ["Ga", 0.1667, 0.3333, 0.4813], ["Ga", 0.3333, 0.6667, 0.4813], ["Ga", 0.3333, 0.1667, 0.4813], ["Ga", 0.5, 0.5, 0.4813], ["Ga", 0.6667, 0.8333, 0.4813], ["Ga", 0.5, 0.0, 0.4813], ["Ga", 0.6667, 0.3333, 0.4813], ["Ga", 0.8333, 0.6667, 0.4813], ["Ga", 0.8333, 0.1667, 0.4813], ["N", 0.1667, 0.6667, 0.4678], ["N", 0.3333, 1.0, 0.4678], ["N", 0.1667, 0.1667, 0.4678], ["N", 0.3333, 0.5, 0.4678], ["N", 0.5, 0.8333, 0.4678], ["N", 0.5, 0.3333, 0.4678], ["N", 0.6667, 0.6667, 0.4678], ["N", 0.8333, 1.0, 0.4678], ["N", 0.6667, 0.1667, 0.4678], ["N", 0.8333, 0.5, 0.4678], ["N", 0.0, 0.8333, 0.4678], ["N", 1.0, 0.3333, 0.4678], ["Ga", 0.1667, 0.6667, 0.4266], ["Ga", 0.3333, 1.0, 0.4266], ["Ga", 0.1667, 0.1667, 0.4266], ["Ga", 0.3333, 0.5, 0.4266], ["Ga", 0.5, 0.8333, 0.4266], ["Ga", 0.5, 0.3333, 0.4266], ["Ga", 0.6667, 0.6667, 0.4266], ["Ga", 0.8333, 1.0, 0.4266], ["Ga", 0.6667, 0.1667, 0.4266], ["Ga", 0.8333, 0.5, 0.4266], ["Ga", 0.0, 0.8333, 0.4266], ["Ga", 1.0, 0.3333, 0.4266], ["N", 0.0, 0.5, 0.4132], ["N", 0.1667, 0.8333, 0.4132], ["N", 0.0, 0.0, 0.4132], ["N", 0.1667, 0.3333, 0.4132], ["N", 0.3333, 0.6667, 0.4132], ["N", 0.3333, 0.1667, 0.4132], ["N", 0.5, 0.5, 0.4132], ["N", 0.6667, 0.8333, 0.4132], ["N", 0.5, 0.0, 0.4132], ["N", 0.6667, 0.3333, 0.4132], ["N", 0.8333, 0.6667, 0.4132], ["N", 0.8333, 0.1667, 0.4132], ["Ga", 0.0, 0.5, 0.372], ["Ga", 0.1667, 0.8333, 0.372], ["Ga", 0.0, 0.0, 0.372], ["Ga", 0.1667, 0.3333, 0.372], ["Ga", 0.3333, 0.6667, 0.372], ["Ga", 0.3333, 0.1667, 0.372], ["Ga", 0.5, 0.5, 0.372], ["Ga", 0.6667, 0.8333, 0.372], ["Ga", 0.5, 0.0, 0.372], ["Ga", 0.6667, 0.3333, 0.372], ["Ga", 0.8333, 0.6667, 0.372], ["Ga", 0.8333, 0.1667, 0.372], ["N", 0.1667, 0.6667, 0.3585], ["N", 0.3333, 1.0, 0.3585], ["N", 0.1667, 0.1667, 0.3585], ["N", 0.3333, 0.5, 0.3585], ["N", 0.5, 0.8333, 0.3585], ["N", 0.5, 0.3333, 0.3585], ["N", 0.6667, 0.6667, 0.3585], ["N", 0.8333, 1.0, 0.3585], ["N", 0.6667, 0.1667, 0.3585], ["N", 0.8333, 0.5, 0.3585], ["N", 0.0, 0.8333, 0.3585], ["N", 1.0, 0.3333, 0.3585], ["H", 0.3333, 1.0, 0.337], ["H", 0.1667, 0.1667, 0.337], ["H", 0.3333, 0.5, 0.337], ["H", 0.5, 0.8333, 0.337], ["H", 0.6667, 0.6667, 0.337], ["H", 0.6667, 0.1667, 0.337], ["H", 0.8333, 0.5, 0.337], ["H", 0.0, 0.8333, 0.337], ["H", 1.0, 0.3333, 0.337], ["Ga", 0.0075, 0.5075, 0.9977], ["Ga", 0.1659, 0.839, 0.0017], ["Ga", 0.9996, 0.0024, 0.9998], ["Ga", 0.177, 0.3457, 0.9973], ["Ga", 0.3391, 0.673, 0.0024], ["Ga", 0.3368, 0.1712, 0.9981], ["Ga", 0.5056, 0.5064, 0.0004], ["Ga", 0.6664, 0.8383, 0.0019], ["Ga", 0.5012, 0.004, 0.0024], ["Ga", 0.6728, 0.3321, 0.9999], ["Ga", 0.8328, 0.667, 0.0029], ["Ga", 0.8407, 0.1757, 0.0015], ["N", 0.1699, 0.6719, 0.0133], ["N", 0.3333, 0.0046, 0.0141], ["N", 0.1685, 0.1724, 0.0108], ["N", 0.3397, 0.5044, 0.0143], ["N", 0.5023, 0.8392, 0.0154], ["N", 0.5069, 0.3394, 0.0124], ["N", 0.6672, 0.6716, 0.0144], ["N", 0.8369, 0.0057, 0.0139], ["N", 0.6713, 0.168, 0.015], ["N", 0.8384, 0.5003, 0.0129], ["N", 0.9982, 0.8378, 0.0147], ["N", 0.0099, 0.3436, 0.0124], ["Ga", 0.1665, 0.6668, 0.0546], ["Ga", 0.3332, 0.0009, 0.0549], ["Ga", 0.1673, 0.1679, 0.0535], ["Ga", 0.3339, 0.4998, 0.055], ["Ga", 0.5003, 0.8341, 0.0558], ["Ga", 0.501, 0.334, 0.0541], ["Ga", 0.666, 0.6669, 0.0553], ["Ga", 0.8343, 0.0009, 0.0549], ["Ga", 0.6675, 0.1668, 0.0554], ["Ga", 0.8343, 0.499, 0.0545], ["Ga", 1.0, 0.8345, 0.0554], ["Ga", 0.0025, 0.3356, 0.0541], ["N", 0.0, 0.5, 0.0681], ["N", 0.1667, 0.8333, 0.0681], ["N", 0.0, 0.0, 0.0681], ["N", 0.1667, 0.3333, 0.0681], ["N", 0.3333, 0.6667, 0.0681], ["N", 0.3333, 0.1667, 0.0681], ["N", 0.5, 0.5, 0.0681], ["N", 0.6667, 0.8333, 0.0681], ["N", 0.5, 0.0, 0.0681], ["N", 0.6667, 0.3333, 0.0681], ["N", 0.8333, 0.6667, 0.0681], ["N", 0.8333, 0.1667, 0.0681], ["Ga", 0.0, 0.5, 0.1093], ["Ga", 0.1667, 0.8333, 0.1093], ["Ga", 0.0, 0.0, 0.1093], ["Ga", 0.1667, 0.3333, 0.1093], ["Ga", 0.3333, 0.6667, 0.1093], ["Ga", 0.3333, 0.1667, 0.1093], ["Ga", 0.5, 0.5, 0.1093], ["Ga", 0.6667, 0.8333, 0.1093], ["Ga", 0.5, 0.0, 0.1093], ["Ga", 0.6667, 0.3333, 0.1093], ["Ga", 0.8333, 0.6667, 0.1093], ["Ga", 0.8333, 0.1667, 0.1093], ["N", 0.1667, 0.6667, 0.1228], ["N", 0.3333, 1.0, 0.1228], ["N", 0.1667, 0.1667, 0.1228], ["N", 0.3333, 0.5, 0.1228], ["N", 0.5, 0.8333, 0.1228], ["N", 0.5, 0.3333, 0.1228], ["N", 0.6667, 0.6667, 0.1228], ["N", 0.8333, 1.0, 0.1228], ["N", 0.6667, 0.1667, 0.1228], ["N", 0.8333, 0.5, 0.1228], ["N", 0.0, 0.8333, 0.1228], ["N", 1.0, 0.3333, 0.1228], ["Ga", 0.1667, 0.6667, 0.164], ["Ga", 0.3333, 1.0, 0.164], ["Ga", 0.1667, 0.1667, 0.164], ["Ga", 0.3333, 0.5, 0.164], ["Ga", 0.5, 0.8333, 0.164], ["Ga", 0.5, 0.3333, 0.164], ["Ga", 0.6667, 0.6667, 0.164], ["Ga", 0.8333, 1.0, 0.164], ["Ga", 0.6667, 0.1667, 0.164], ["Ga", 0.8333, 0.5, 0.164], ["Ga", 0.0, 0.8333, 0.164], ["Ga", 1.0, 0.3333, 0.164], ["N", 0.0, 0.5, 0.1775], ["N", 0.1667, 0.8333, 0.1775], ["N", 0.0, 0.0, 0.1775], ["N", 0.1667, 0.3333, 0.1775], ["N", 0.3333, 0.6667, 0.1775], ["N", 0.3333, 0.1667, 0.1775], ["N", 0.5, 0.5, 0.1775], ["N", 0.6667, 0.8333, 0.1775], ["N", 0.5, 0.0, 0.1775], ["N", 0.6667, 0.3333, 0.1775], ["N", 0.8333, 0.6667, 0.1775], ["N", 0.8333, 0.1667, 0.1775], ["Ga", 0.0, 0.5, 0.2187], ["Ga", 0.1667, 0.8333, 0.2187], ["Ga", 0.0, 0.0, 0.2187], ["Ga", 0.1667, 0.3333, 0.2187], ["Ga", 0.3333, 0.6667, 0.2187], ["Ga", 0.3333, 0.1667, 0.2187], ["Ga", 0.5, 0.5, 0.2187], ["Ga", 0.6667, 0.8333, 0.2187], ["Ga", 0.5, 0.0, 0.2187], ["Ga", 0.6667, 0.3333, 0.2187], ["Ga", 0.8333, 0.6667, 0.2187], ["Ga", 0.8333, 0.1667, 0.2187], ["N", 0.1667, 0.6667, 0.2322], ["N", 0.3333, 1.0, 0.2322], ["N", 0.1667, 0.1667, 0.2322], ["N", 0.3333, 0.5, 0.2322], ["N", 0.5, 0.8333, 0.2322], ["N", 0.5, 0.3333, 0.2322], ["N", 0.6667, 0.6667, 0.2322], ["N", 0.8333, 1.0, 0.2322], ["N", 0.6667, 0.1667, 0.2322], ["N", 0.8333, 0.5, 0.2322], ["N", 0.0, 0.8333, 0.2322], ["N", 1.0, 0.3333, 0.2322], ["H", 0.3333, 1.0, 0.2536], ["H", 0.1667, 0.1667, 0.2536], ["H", 0.3333, 0.5, 0.2536], ["H", 0.5, 0.8333, 0.2536], ["H", 0.6667, 0.6667, 0.2536], ["H", 0.6667, 0.1667, 0.2536], ["H", 0.8333, 0.5, 0.2536], ["H", 0.0, 0.8333, 0.2536], ["H", 1.0, 0.3333, 0.2536], ["O", 0.3594, 0.2579, 0.7068], ["Si", 0.3147, 0.3205, 0.776], ["O", 0.0627, 0.7081, 0.834], ["O", 0.7179, 0.8289, 0.6252], ["O", 0.8054, 0.2624, 0.7687], ["O", 0.3483, 0.3935, 0.8054], ["Al", 0.182, 0.8344, 0.8125], ["Al", 0.7107, 0.4664, 0.722], ["O", 0.2954, 0.012, 0.7359], ["Al", 0.3373, 0.6501, 0.696], ["O", 0.0948, 0.9006, 0.7908], ["O", 0.3833, 0.1062, 0.8845], ["O", 0.5277, 0.753, 0.7055], ["O", 0.5389, 0.8274, 0.7626], ["O", 0.8542, 0.3713, 0.9171], ["O", 0.2276, 0.4076, 0.9599], ["O", 0.9878, 0.5157, 0.6298], ["O", 0.4886, 0.1173, 0.6696], ["O", 0.3354, 0.7234, 0.8698], ["O", 0.263, 0.5985, 0.7749], ["O", 0.4626, 0.8141, 0.8197], ["O", 0.9781, 0.9113, 0.8765], ["O", 0.4174, 0.8368, 0.9185], ["Al", 0.4003, 0.2037, 0.7398], ["O", 0.2093, 0.3262, 0.6277], ["O", 0.689, 0.416, 0.6833], ["Al", 0.4989, 0.163, 0.9483], ["O", 0.2147, 0.3955, 0.8563], ["Al", 0.2961, 0.3218, 0.8387], ["Al", 0.8234, 0.4928, 0.6511], ["O", 0.4418, 0.2895, 0.8432], ["O", 0.8073, 0.9919, 0.6769], ["O", 0.1779, 0.3244, 0.7635], ["O", 0.9635, 0.1699, 0.8607], ["O", 0.015, 0.7534, 0.9186], ["O", 0.4341, 0.3814, 0.7517], ["O", 0.0771, 0.4726, 0.7411], ["Al", 0.7618, 0.0802, 0.6997], ["O", 0.5133, 0.5446, 0.959], ["O", 0.8555, 0.5804, 0.8761], ["Al", 0.3184, 0.1015, 0.8512], ["Al", 0.4041, 0.771, 0.7869], ["O", 0.1535, 0.5544, 0.6854], ["Al", 0.753, 0.2141, 0.9367], ["O", 0.7909, 0.7556, 0.9194], ["O", 0.6703, 0.2804, 0.9627], ["O", 0.5698, 0.2421, 0.7994], ["Al", 0.3371, 0.4949, 0.6437], ["O", 0.502, 0.5435, 0.6275], ["Al", 0.6424, 0.1474, 0.6452], ["O", 0.7348, 0.7104, 0.6739], ["O", 0.1014, 0.7218, 0.7271], ["Al", 0.7508, 0.4249, 0.8961], ["O", 0.7287, 0.4752, 0.7638], ["Al", 0.6115, 0.3312, 0.8309], ["O", 0.116, 0.8227, 0.9645], ["Al", 0.4261, 0.4476, 0.7125], ["O", 0.3486, 0.7856, 0.727], ["Al", 0.6746, 0.6646, 0.6414], ["O", 0.9852, 0.4257, 0.8583], ["Al", 0.9974, 0.0369, 0.8527], ["O", 0.0724, 0.3418, 0.9034], ["Si", 0.9352, 0.8832, 0.7955], ["O", 0.9979, 0.0549, 0.6261], ["Al", 0.8236, 0.9935, 0.642], ["O", 0.4972, 0.0076, 0.9633], ["O", 0.3785, 0.5816, 0.9154], ["O", 0.6552, 0.2955, 0.868], ["O", 0.7869, 0.4874, 0.8202], ["O", 0.9548, 0.9701, 0.9596], ["Al", 0.1423, 0.6694, 0.7611], ["O", 0.034, 0.5314, 0.9582], ["Al", 0.5492, 0.9065, 0.9424], ["Al", 0.6089, 0.2364, 0.6928], ["O", 0.8278, 0.7172, 0.7902], ["O", 0.7129, 0.0372, 0.9253], ["O", 0.968, 0.9924, 0.7694], ["Al", 0.2042, 0.0993, 0.6962], ["Si", 0.5211, 0.8556, 0.7306], ["O", 0.8138, 0.6618, 0.9647], ["Al", 0.9441, 0.8127, 0.9456], ["O", 0.3764, 0.6844, 0.9644], ["O", 0.7789, 0.5986, 0.6273], ["Si", 0.541, 0.1372, 0.8831], ["O", 0.7389, 0.2007, 0.6793], ["Al", 0.9043, 0.7511, 0.8909], ["O", 0.6667, 0.8706, 0.9635], ["Al", 0.9241, 0.0247, 0.7355], ["Si", 0.2172, 0.4762, 0.752], ["Al", 0.0369, 0.4432, 0.9245], ["O", 0.701, 0.3207, 0.6304], ["O", 0.5879, 0.1718, 0.9165], ["O", 0.3259, 0.5228, 0.7266], ["Si", 0.8375, 0.5754, 0.7886], ["O", 0.1824, 0.1331, 0.8431], ["Si", 0.3306, 0.6917, 0.902], ["Al", 0.8248, 0.0124, 0.9484], ["O", 0.7729, 0.11, 0.6273], ["Al", 0.2581, 0.8668, 0.7101], ["O", 0.6487, 0.4593, 0.9181], ["O", 0.9073, 0.9384, 0.8234], ["O", 0.9696, 0.6153, 0.6729], ["Al", 0.6821, 0.7362, 0.7054], ["O", 0.0874, 0.0435, 0.7249], ["O", 0.1973, 0.8159, 0.6314], ["O", 0.8674, 0.1836, 0.9624], ["Al", 0.6701, 0.2909, 0.77], ["O", 0.8628, 0.4393, 0.7207], ["O", 0.6059, 0.0136, 0.7194], ["Al", 0.6761, 0.5974, 0.9381], ["O", 0.2678, 0.1192, 0.6276], ["O", 0.5849, 0.2644, 0.7318], ["O", 0.2253, 0.9634, 0.6828], ["Al", 0.0212, 0.5707, 0.7042], ["Al", 0.9445, 0.5499, 0.8466], ["O", 0.3153, 0.8006, 0.6761], ["O", 0.3828, 0.5165, 0.6788], ["O", 0.3631, 0.1766, 0.9608], ["Al", 0.4237, 0.8753, 0.8488], ["Al", 0.1391, 0.6466, 0.6519], ["O", 0.2829, 0.1602, 0.7726], ["O", 0.3151, 0.9544, 0.8356], ["Si", 0.057, 0.3329, 0.8688], ["O", 0.6142, 0.557, 0.7184], ["O", 0.1665, 0.6226, 0.9146], ["O", 0.9886, 0.6024, 0.7804], ["Al", 0.3408, 0.9529, 0.6548], ["O", 0.5551, 0.0202, 0.8669], ["O", 0.4886, 0.0022, 0.6282], ["O", 0.2652, 0.8127, 0.7827], ["Al", 0.1459, 0.0038, 0.7579], ["Si", 0.1572, 0.1634, 0.6393], ["O", 0.9026, 0.1713, 0.7247], ["O", 0.7769, 0.8739, 0.7275], ["Al", 0.9064, 0.3227, 0.7398], ["Al", 0.1081, 0.7001, 0.94], ["O", 0.1378, 0.1655, 0.6718], ["Si", 0.3671, 0.5467, 0.9489], ["O", 0.2779, 0.6078, 0.6307]]}, "structure_after_r2scan": {"lattice_angstrom": [[9.567, 5.524, 0.0], [-9.567, 5.524, 0.0], [0.0, 0.0, 47.502]], "sites_fractional": [["Ga", 0.9974, 0.4981, 0.5924], ["Ga", 0.1678, 0.829, 0.5935], ["Ga", 0.9969, 0.9993, 0.5877], ["Ga", 0.1669, 0.3315, 0.5883], ["Ga", 0.3241, 0.6597, 0.5926], ["Ga", 0.328, 0.1589, 0.5904], ["Ga", 0.4994, 0.5002, 0.5894], ["Ga", 0.667, 0.8292, 0.5881], ["Ga", 0.4949, 0.9944, 0.59], ["Ga", 0.6695, 0.3313, 0.5922], ["Ga", 0.8296, 0.6557, 0.5904], ["Ga", 0.824, 0.1605, 0.5899], ["N", 0.1634, 0.6633, 0.5773], ["N", 0.3283, 0.9947, 0.5769], ["N", 0.1654, 0.1648, 0.5755], ["N", 0.3317, 0.4989, 0.5765], ["N", 0.4951, 0.8252, 0.5783], ["N", 0.4983, 0.3296, 0.5792], ["N", 0.667, 0.6622, 0.5757], ["N", 0.8309, 0.9985, 0.5753], ["N", 0.6606, 0.1631, 0.5763], ["N", 0.8321, 0.4937, 0.5763], ["N", 0.9984, 0.8293, 0.5794], ["N", 0.9965, 0.3289, 0.5787], ["Ga", 0.1663, 0.6663, 0.5367], ["Ga", 0.3322, 0.9987, 0.5362], ["Ga", 0.1671, 0.1669, 0.5351], ["Ga", 0.3335, 0.501, 0.5358], ["Ga", 0.4984, 0.8318, 0.5366], ["Ga", 0.5004, 0.3326, 0.5369], ["Ga", 0.6672, 0.666, 0.5354], ["Ga", 0.833, 0.0004, 0.5351], ["Ga", 0.6656, 0.1666, 0.536], ["Ga", 0.8333, 0.4987, 0.5361], ["Ga", 0.0004, 0.8319, 0.5369], ["Ga", 0.9991, 0.3333, 0.5366], ["N", 0.0, 0.5, 0.5225], ["N", 0.1667, 0.8333, 0.5225], ["N", 0.0, 0.0, 0.5225], ["N", 0.1667, 0.3333, 0.5225], ["N", 0.3333, 0.6667, 0.5225], ["N", 0.3333, 0.1667, 0.5225], ["N", 0.5, 0.5, 0.5225], ["N", 0.6667, 0.8333, 0.5225], ["N", 0.5, 0.0, 0.5225], ["N", 0.6667, 0.3333, 0.5225], ["N", 0.8333, 0.6667, 0.5225], ["N", 0.8333, 0.1667, 0.5225], ["Ga", 0.0, 0.5, 0.4813], ["Ga", 0.1667, 0.8333, 0.4813], ["Ga", 0.0, 0.0, 0.4813], ["Ga", 0.1667, 0.3333, 0.4813], ["Ga", 0.3333, 0.6667, 0.4813], ["Ga", 0.3333, 0.1667, 0.4813], ["Ga", 0.5, 0.5, 0.4813], ["Ga", 0.6667, 0.8333, 0.4813], ["Ga", 0.5, 0.0, 0.4813], ["Ga", 0.6667, 0.3333, 0.4813], ["Ga", 0.8333, 0.6667, 0.4813], ["Ga", 0.8333, 0.1667, 0.4813], ["N", 0.1667, 0.6667, 0.4678], ["N", 0.3333, 1.0, 0.4678], ["N", 0.1667, 0.1667, 0.4678], ["N", 0.3333, 0.5, 0.4678], ["N", 0.5, 0.8333, 0.4678], ["N", 0.5, 0.3333, 0.4678], ["N", 0.6667, 0.6667, 0.4678], ["N", 0.8333, 1.0, 0.4678], ["N", 0.6667, 0.1667, 0.4678], ["N", 0.8333, 0.5, 0.4678], ["N", 0.0, 0.8333, 0.4678], ["N", 1.0, 0.3333, 0.4678], ["Ga", 0.1667, 0.6667, 0.4266], ["Ga", 0.3333, 1.0, 0.4266], ["Ga", 0.1667, 0.1667, 0.4266], ["Ga", 0.3333, 0.5, 0.4266], ["Ga", 0.5, 0.8333, 0.4266], ["Ga", 0.5, 0.3333, 0.4266], ["Ga", 0.6667, 0.6667, 0.4266], ["Ga", 0.8333, 1.0, 0.4266], ["Ga", 0.6667, 0.1667, 0.4266], ["Ga", 0.8333, 0.5, 0.4266], ["Ga", 0.0, 0.8333, 0.4266], ["Ga", 1.0, 0.3333, 0.4266], ["N", 0.0, 0.5, 0.4132], ["N", 0.1667, 0.8333, 0.4132], ["N", 0.0, 0.0, 0.4132], ["N", 0.1667, 0.3333, 0.4132], ["N", 0.3333, 0.6667, 0.4132], ["N", 0.3333, 0.1667, 0.4132], ["N", 0.5, 0.5, 0.4132], ["N", 0.6667, 0.8333, 0.4132], ["N", 0.5, 0.0, 0.4132], ["N", 0.6667, 0.3333, 0.4132], ["N", 0.8333, 0.6667, 0.4132], ["N", 0.8333, 0.1667, 0.4132], ["Ga", 0.0, 0.5, 0.372], ["Ga", 0.1667, 0.8333, 0.372], ["Ga", 0.0, 0.0, 0.372], ["Ga", 0.1667, 0.3333, 0.372], ["Ga", 0.3333, 0.6667, 0.372], ["Ga", 0.3333, 0.1667, 0.372], ["Ga", 0.5, 0.5, 0.372], ["Ga", 0.6667, 0.8333, 0.372], ["Ga", 0.5, 0.0, 0.372], ["Ga", 0.6667, 0.3333, 0.372], ["Ga", 0.8333, 0.6667, 0.372], ["Ga", 0.8333, 0.1667, 0.372], ["N", 0.1667, 0.6667, 0.3585], ["N", 0.3333, 1.0, 0.3585], ["N", 0.1667, 0.1667, 0.3585], ["N", 0.3333, 0.5, 0.3585], ["N", 0.5, 0.8333, 0.3585], ["N", 0.5, 0.3333, 0.3585], ["N", 0.6667, 0.6667, 0.3585], ["N", 0.8333, 1.0, 0.3585], ["N", 0.6667, 0.1667, 0.3585], ["N", 0.8333, 0.5, 0.3585], ["N", 0.0, 0.8333, 0.3585], ["N", 1.0, 0.3333, 0.3585], ["H", 0.3333, 1.0, 0.337], ["H", 0.1667, 0.1667, 0.337], ["H", 0.3333, 0.5, 0.337], ["H", 0.5, 0.8333, 0.337], ["H", 0.6667, 0.6667, 0.337], ["H", 0.6667, 0.1667, 0.337], ["H", 0.8333, 0.5, 0.337], ["H", 0.0, 0.8333, 0.337], ["H", 1.0, 0.3333, 0.337], ["Ga", 0.0072, 0.507, 0.9973], ["Ga", 0.1655, 0.8384, 0.0013], ["Ga", 0.9988, 0.0013, 0.9995], ["Ga", 0.1767, 0.3449, 0.9973], ["Ga", 0.3385, 0.6718, 0.0023], ["Ga", 0.3363, 0.1708, 0.998], ["Ga", 0.5053, 0.5063, 0.0001], ["Ga", 0.6658, 0.8379, 0.0017], ["Ga", 0.5008, 0.003, 0.0022], ["Ga", 0.672, 0.3311, 0.9996], ["Ga", 0.8325, 0.6663, 0.0026], ["Ga", 0.8402, 0.1752, 0.0012], ["N", 0.1695, 0.6712, 0.0133], ["N", 0.3331, 0.004, 0.014], ["N", 0.1677, 0.1715, 0.0108], ["N", 0.3396, 0.5037, 0.0144], ["N", 0.5018, 0.8384, 0.0153], ["N", 0.5067, 0.3395, 0.0123], ["N", 0.6671, 0.6715, 0.0143], ["N", 0.8366, 0.0053, 0.0138], ["N", 0.671, 0.1673, 0.015], ["N", 0.8381, 0.4997, 0.0128], ["N", 0.9978, 0.8372, 0.0146], ["N", 0.0096, 0.343, 0.0123], ["Ga", 0.1664, 0.6668, 0.0544], ["Ga", 0.3332, 0.0007, 0.0547], ["Ga", 0.167, 0.1677, 0.0534], ["Ga", 0.334, 0.4998, 0.0549], ["Ga", 0.5002, 0.8342, 0.0556], ["Ga", 0.5011, 0.3342, 0.0539], ["Ga", 0.6659, 0.6669, 0.0551], ["Ga", 0.8341, 0.0009, 0.0547], ["Ga", 0.6674, 0.1667, 0.0552], ["Ga", 0.8343, 0.499, 0.0542], ["Ga", 0.9998, 0.8345, 0.0551], ["Ga", 0.0024, 0.3357, 0.0539], ["N", 0.0, 0.5, 0.0681], ["N", 0.1667, 0.8333, 0.0681], ["N", 0.0, 0.0, 0.0681], ["N", 0.1667, 0.3333, 0.0681], ["N", 0.3333, 0.6667, 0.0681], ["N", 0.3333, 0.1667, 0.0681], ["N", 0.5, 0.5, 0.0681], ["N", 0.6667, 0.8333, 0.0681], ["N", 0.5, 0.0, 0.0681], ["N", 0.6667, 0.3333, 0.0681], ["N", 0.8333, 0.6667, 0.0681], ["N", 0.8333, 0.1667, 0.0681], ["Ga", 0.0, 0.5, 0.1093], ["Ga", 0.1667, 0.8333, 0.1093], ["Ga", 0.0, 0.0, 0.1093], ["Ga", 0.1667, 0.3333, 0.1093], ["Ga", 0.3333, 0.6667, 0.1093], ["Ga", 0.3333, 0.1667, 0.1093], ["Ga", 0.5, 0.5, 0.1093], ["Ga", 0.6667, 0.8333, 0.1093], ["Ga", 0.5, 0.0, 0.1093], ["Ga", 0.6667, 0.3333, 0.1093], ["Ga", 0.8333, 0.6667, 0.1093], ["Ga", 0.8333, 0.1667, 0.1093], ["N", 0.1667, 0.6667, 0.1228], ["N", 0.3333, 1.0, 0.1228], ["N", 0.1667, 0.1667, 0.1228], ["N", 0.3333, 0.5, 0.1228], ["N", 0.5, 0.8333, 0.1228], ["N", 0.5, 0.3333, 0.1228], ["N", 0.6667, 0.6667, 0.1228], ["N", 0.8333, 1.0, 0.1228], ["N", 0.6667, 0.1667, 0.1228], ["N", 0.8333, 0.5, 0.1228], ["N", 0.0, 0.8333, 0.1228], ["N", 1.0, 0.3333, 0.1228], ["Ga", 0.1667, 0.6667, 0.164], ["Ga", 0.3333, 1.0, 0.164], ["Ga", 0.1667, 0.1667, 0.164], ["Ga", 0.3333, 0.5, 0.164], ["Ga", 0.5, 0.8333, 0.164], ["Ga", 0.5, 0.3333, 0.164], ["Ga", 0.6667, 0.6667, 0.164], ["Ga", 0.8333, 1.0, 0.164], ["Ga", 0.6667, 0.1667, 0.164], ["Ga", 0.8333, 0.5, 0.164], ["Ga", 0.0, 0.8333, 0.164], ["Ga", 1.0, 0.3333, 0.164], ["N", 0.0, 0.5, 0.1775], ["N", 0.1667, 0.8333, 0.1775], ["N", 0.0, 0.0, 0.1775], ["N", 0.1667, 0.3333, 0.1775], ["N", 0.3333, 0.6667, 0.1775], ["N", 0.3333, 0.1667, 0.1775], ["N", 0.5, 0.5, 0.1775], ["N", 0.6667, 0.8333, 0.1775], ["N", 0.5, 0.0, 0.1775], ["N", 0.6667, 0.3333, 0.1775], ["N", 0.8333, 0.6667, 0.1775], ["N", 0.8333, 0.1667, 0.1775], ["Ga", 0.0, 0.5, 0.2187], ["Ga", 0.1667, 0.8333, 0.2187], ["Ga", 0.0, 0.0, 0.2187], ["Ga", 0.1667, 0.3333, 0.2187], ["Ga", 0.3333, 0.6667, 0.2187], ["Ga", 0.3333, 0.1667, 0.2187], ["Ga", 0.5, 0.5, 0.2187], ["Ga", 0.6667, 0.8333, 0.2187], ["Ga", 0.5, 0.0, 0.2187], ["Ga", 0.6667, 0.3333, 0.2187], ["Ga", 0.8333, 0.6667, 0.2187], ["Ga", 0.8333, 0.1667, 0.2187], ["N", 0.1667, 0.6667, 0.2322], ["N", 0.3333, 1.0, 0.2322], ["N", 0.1667, 0.1667, 0.2322], ["N", 0.3333, 0.5, 0.2322], ["N", 0.5, 0.8333, 0.2322], ["N", 0.5, 0.3333, 0.2322], ["N", 0.6667, 0.6667, 0.2322], ["N", 0.8333, 1.0, 0.2322], ["N", 0.6667, 0.1667, 0.2322], ["N", 0.8333, 0.5, 0.2322], ["N", 0.0, 0.8333, 0.2322], ["N", 1.0, 0.3333, 0.2322], ["H", 0.3333, 1.0, 0.2536], ["H", 0.1667, 0.1667, 0.2536], ["H", 0.3333, 0.5, 0.2536], ["H", 0.5, 0.8333, 0.2536], ["H", 0.6667, 0.6667, 0.2536], ["H", 0.6667, 0.1667, 0.2536], ["H", 0.8333, 0.5, 0.2536], ["H", 0.0, 0.8333, 0.2536], ["H", 1.0, 0.3333, 0.2536], ["O", 0.3565, 0.2576, 0.7071], ["Si", 0.3123, 0.3202, 0.7764], ["O", 0.0593, 0.7042, 0.8341], ["O", 0.7196, 0.8295, 0.6252], ["O", 0.8026, 0.2604, 0.7688], ["O", 0.3461, 0.3924, 0.8059], ["Al", 0.1779, 0.832, 0.8128], ["Al", 0.7081, 0.4646, 0.7222], ["O", 0.2915, 0.0116, 0.7361], ["Al", 0.3353, 0.6488, 0.6965], ["O", 0.0908, 0.8995, 0.7915], ["O", 0.3787, 0.1033, 0.8849], ["O", 0.5261, 0.7533, 0.7055], ["O", 0.5381, 0.8347, 0.7624], ["O", 0.8502, 0.3702, 0.9169], ["O", 0.2275, 0.4042, 0.9601], ["O", 0.9887, 0.518, 0.6301], ["O", 0.4883, 0.1159, 0.67], ["O", 0.3347, 0.7214, 0.8696], ["O", 0.2639, 0.6017, 0.7749], ["O", 0.4614, 0.8151, 0.8195], ["O", 0.9767, 0.9099, 0.8767], ["O", 0.4141, 0.8341, 0.9186], ["Al", 0.3973, 0.2028, 0.7401], ["O", 0.2102, 0.3277, 0.6278], ["O", 0.6879, 0.4145, 0.6836], ["Al", 0.4957, 0.1601, 0.9481], ["O", 0.211, 0.3917, 0.8568], ["Al", 0.2918, 0.3182, 0.8388], ["Al", 0.8232, 0.4929, 0.6517], ["O", 0.4372, 0.2851, 0.8433], ["O", 0.8107, 0.9958, 0.6767], ["O", 0.176, 0.3254, 0.764], ["O", 0.9586, 0.1666, 0.861], ["O", 0.0125, 0.7502, 0.9183], ["O", 0.4315, 0.3808, 0.7521], ["O", 0.0757, 0.4736, 0.7415], ["Al", 0.7643, 0.0834, 0.6993], ["O", 0.5126, 0.544, 0.959], ["O", 0.8515, 0.5782, 0.8759], ["Al", 0.3129, 0.0978, 0.8515], ["Al", 0.4031, 0.7753, 0.7866], ["O", 0.1521, 0.5526, 0.6857], ["Al", 0.7502, 0.2121, 0.9362], ["O", 0.7892, 0.7544, 0.9192], ["O", 0.667, 0.2771, 0.9626], ["O", 0.5653, 0.238, 0.7995], ["Al", 0.3375, 0.4964, 0.6441], ["O", 0.5021, 0.5453, 0.6276], ["Al", 0.6423, 0.148, 0.6453], ["O", 0.732, 0.7103, 0.6744], ["O", 0.0993, 0.7206, 0.7273], ["Al", 0.7466, 0.4232, 0.8959], ["O", 0.7254, 0.4729, 0.764], ["Al", 0.6067, 0.3275, 0.8308], ["O", 0.114, 0.8205, 0.9642], ["Al", 0.4234, 0.4465, 0.7131], ["O", 0.3484, 0.7882, 0.7263], ["Al", 0.6747, 0.6653, 0.6418], ["O", 0.9816, 0.423, 0.8589], ["Al", 0.9926, 0.0342, 0.8528], ["O", 0.0685, 0.338, 0.9038], ["Si", 0.9308, 0.8811, 0.7959], ["O", 0.9993, 0.0569, 0.6259], ["Al", 0.8251, 0.9947, 0.642], ["O", 0.4948, 0.0051, 0.9632], ["O", 0.3769, 0.5799, 0.9153], ["O", 0.6507, 0.2931, 0.8681], ["O", 0.783, 0.484, 0.8204], ["O", 0.9519, 0.9674, 0.9595], ["Al", 0.1384, 0.6678, 0.7614], ["O", 0.0331, 0.5303, 0.958], ["Al", 0.5475, 0.9055, 0.942], ["Al", 0.6089, 0.2348, 0.6932], ["O", 0.8243, 0.7148, 0.7904], ["O", 0.7116, 0.0354, 0.9249], ["O", 0.964, 0.9903, 0.7698], ["Al", 0.2015, 0.099, 0.6967], ["Si", 0.5207, 0.859, 0.7301], ["O", 0.8118, 0.6598, 0.9645], ["Al", 0.9422, 0.8104, 0.9451], ["O", 0.3735, 0.6807, 0.9644], ["O", 0.7791, 0.5995, 0.6276], ["Si", 0.5365, 0.1349, 0.8831], ["O", 0.7409, 0.2033, 0.6788], ["Al", 0.9022, 0.7489, 0.8904], ["O", 0.6648, 0.8704, 0.9634], ["Al", 0.9212, 0.0236, 0.7359], ["Si", 0.2163, 0.4775, 0.7525], ["Al", 0.0323, 0.4419, 0.9238], ["O", 0.7016, 0.3213, 0.6304], ["O", 0.5846, 0.1682, 0.9165], ["O", 0.3235, 0.5223, 0.7268], ["Si", 0.834, 0.5731, 0.7889], ["O", 0.1774, 0.1297, 0.8431], ["Si", 0.3286, 0.6897, 0.9018], ["Al", 0.8229, 0.0108, 0.948], ["O", 0.7713, 0.1085, 0.6271], ["Al", 0.2545, 0.8671, 0.7104], ["O", 0.6449, 0.4569, 0.9181], ["O", 0.9011, 0.9356, 0.8237], ["O", 0.9694, 0.6154, 0.6733], ["Al", 0.6787, 0.7339, 0.706], ["O", 0.0841, 0.043, 0.7253], ["O", 0.1961, 0.818, 0.6313], ["O", 0.8647, 0.1815, 0.9622], ["Al", 0.667, 0.2881, 0.7702], ["O", 0.8607, 0.4375, 0.7209], ["O", 0.6062, 0.0161, 0.7182], ["Al", 0.6746, 0.5961, 0.9378], ["O", 0.2694, 0.1223, 0.6278], ["O", 0.5823, 0.2631, 0.732], ["O", 0.2238, 0.9641, 0.6829], ["Al", 0.0196, 0.5684, 0.7046], ["Al", 0.9404, 0.5459, 0.8466], ["O", 0.3099, 0.7982, 0.6756], ["O", 0.3819, 0.5158, 0.6791], ["O", 0.3606, 0.1742, 0.9608], ["Al", 0.421, 0.8735, 0.8486], ["Al", 0.1398, 0.6497, 0.6526], ["O", 0.279, 0.1596, 0.7728], ["O", 0.3101, 0.9507, 0.8361], ["Si", 0.0531, 0.3292, 0.8691], ["O", 0.6114, 0.5551, 0.7187], ["O", 0.1643, 0.6204, 0.9142], ["O", 0.985, 0.6001, 0.7807], ["Al", 0.3394, 0.9533, 0.6551], ["O", 0.5511, 0.0182, 0.867], ["O", 0.4878, 0.0051, 0.6281], ["O", 0.2611, 0.813, 0.7827], ["Al", 0.1422, 0.0028, 0.7585], ["Si", 0.158, 0.1651, 0.6395], ["O", 0.9021, 0.1715, 0.7249], ["O", 0.7745, 0.8728, 0.7277], ["Al", 0.9054, 0.3221, 0.7404], ["Al", 0.1074, 0.6993, 0.9396], ["O", 0.137, 0.1658, 0.672], ["Si", 0.3649, 0.5439, 0.9487], ["O", 0.2793, 0.6092, 0.6307]]}, "definitions": "The barrier for holes is the channel's valence edge less the insulator's, and that for electrons is the insulator's conduction edge less the channel's. By our own rule, the glass's valence edge passes over one filled level for every 20 anions, which in oxides usually puts it 0.2 to 0.7 eV under the highest, and with nitrogen can put it further. Its conduction edge passes over up to as many empty levels that are spread over fewer than ten atoms.", "notes_on_the_results": {"known_limit": "Against 12 measured cases on GaN and SiC, ten of this method's conduction edges were within about 0.8 eV, as often high as low. MgO's was about 3 eV too low, and that of an oxide of Al and Ti 1.5 eV too high. So a change in the barrier for electrons between insulators was no better than predicting none. "}, "run_times": ["r²SCAN and HSE06 on the channel's crystal (4 atoms): 11 s on 16 vCPUs (Intel Xeon).", "melt, quench and vibrations of the glass with PET-MAD, 6 runs (117 atoms): 1,820 to 1,961 s each on 4 vCPUs (AMD EPYC).", "r²SCAN relaxation of the glass in the DFT code, 6 runs (117 atoms): 81 to 266 s each on 16 vCPUs (AMD EPYC).", "levels of the glass in the DFT code, once with HSE06 and twice with dielectric-dependent PBE0, 6 runs (117 atoms): 115 to 319 s each on 16 vCPUs (AMD EPYC).", "melt and quench of the insulator on the channel with PET-MAD, 10 runs (307 atoms): 1,272 to 2,550 s each on 16 vCPUs (AMD EPYC).", "r²SCAN relaxation of the stack in the DFT code, 10 runs (397 atoms): 247 to 591 s each on 16 vCPUs (AMD EPYC, Intel Xeon)."]}